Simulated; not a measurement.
{"formula": "Y0.5Sc0.5B2", "space_group": "P6/mmm", "property": "random alloy", "of": {"alloy": "Y1-xScxB2", "x": 0.5}, "method": {"name": "r²SCAN on a special quasirandom cell of 60 atoms, at 0 K and without the entropy of mixing", "program": "The DFT code, and icet 4.0 for the arrangement", "known_error": "We have no test on such alloys, and in our tests on eight alloys of two metals, the mixing energy missed the measured or fitted one by 17 meV per atom on average, and by 48 in Cu–Au."}, "notes": ["Neither end member was found to have moments, and the cell was calculated without spin.", "The distances are means over each shared site's 12 nearest atoms."], "caution": "Some of these results are doubtful; see the notes after them.", "values": {"mixing_energy_meV_per_atom": 34.6, "interaction_parameter_eV_per_shared_site": 0.415, "formation_energy_eV_per_atom": -0.731, "density_g_per_cm3": 4.4, "volume_Å3_per_atom": 11.13, "volume_above_vegards_law_percent": 0.6, "mean_nearest_neighbour_distances_Å": {"Y–B": 2.65, "Sc–B": 2.61}}, "structure": {"cell": {"a": 3.223, "c": 3.711}, "sites": [[{"Y": 0.5, "Sc": 0.5}, "1a", 0, 0, 0], ["B", "2d", "1/3", "2/3", 0.5]], "relaxed_in": "r²SCAN", "starting_structure": "one between the relaxed YB2 and ScB2, both begun in the structure of YB2, which is a measured one from the Crystallography Open Database"}, "ground_state": {"method": "r²SCAN", "program": "dft", "energy_above_hull_meV_per_atom": 35}, "notes_on_the_results": {"notes": ["The mixing energy takes the end members on the cell's own k-points, and would be 34.7 meV per atom with them on their usual meshes. In our tests on small cells of metals, the k-points left errors of up to 4 meV per atom in the mixing energy.", "The structure is the supercell's average, in YB2's symmetry, and the atoms lie up to 0.10 Å from its sites. A learned potential took the relaxation's first steps, and DFT finished it.", "The formation energy is relative to hcp Sc (ferromagnetic in r²SCAN, unlike the real metal; the moments lower it by about 40 meV per atom), hcp Y (ferromagnetic in r²SCAN, unlike the real metal; the moments lower it by about 40 meV per atom) and α-rhombohedral B.", "Another structure of this formula, one from OQMD in space group P6/mmm, lies 20 meV per atom below the crystal. That structure has a formation energy of −0.752 eV per atom and 11.1 Å³ per atom, and is listed with 6 atoms in its primitive cell. On its own mesh of k-points, that structure's gap is zero in r²SCAN."]}, "run_times": {"this_property": ["r²SCAN single point, 10 runs (3 atoms): from 3 s (294 k-points, spin-polarised) to 21 s (3,600 k-points) on 4 vCPUs (AMD EPYC), summing to 70 s.", "r²SCAN single point (60 atoms, 180 k-points): 1.9 min on 16 vCPUs (AMD EPYC).", "r²SCAN relaxation, 4 runs (3 atoms): from 4 s (1,210 k-points, 5 steps) to 13 s (8,379 k-points, 4 steps) on 4 vCPUs (AMD EPYC), summing to 30 s.", "r²SCAN relaxation (60 atoms, 4×4×4 k-mesh, 4 steps): 81 s on 16 vCPUs (AMD EPYC).", "r²SCAN single point with band energies, 2 runs (3 atoms): 4 s (1,440 k-points, bands at 414 k-points) and 6 s (1,617 k-points, bands at 500 k-points) on 4 vCPUs (AMD EPYC).", "The learned potential PET-MAD, first guess at the structure, which DFT may not use (3 atoms): 10 s on 4 vCPUs (AMD EPYC).", "The learned potential PET-MAD, relaxations of the shaken end members, with the choice of their supercell (60 atoms): 38 s on 4 vCPUs (AMD EPYC).", "icet and the learned potential PET-MAD, search for a special quasirandom structure, and its relaxation to start DFT from (60 atoms): 41 s on 4 vCPUs (AMD EPYC).", "Together these used 66 vCPU-minutes.", "Its runs, timed or not, include those on its pure end members."]}}